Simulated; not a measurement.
{"formula": "V3SeI3Br4", "space_group": "P1", "property": "orbital make-up of the electronic states", "method": {"name": "r²SCAN+U+rVV10 (U = 1 eV on V), with Löwdin's projections of the states", "program": "our DFT code", "known_error": "In our tests on eleven compounds of Cr to Ni, VASP's U, which acts on other orbitals than our DFT code's, gave the d states 1 to 9 points more of the valence edge, in one made the lowest empty state another band's, and moved the d states' centre up by up to 0.4 eV and the anion's p down by up to 0.6 in the five where those were compared, while another choice of orbitals often changes a share by 10 to 60% of itself."}, "notes": ["Our DFT code projects the states on free atoms' orbitals, made orthogonal by Löwdin's method, and our own script averages over energy, so counts and shares are approximate.", "A shell's centre is the mean energy of the middle 80% of its filled states, over all its element's atoms, and its marks are the means around their 10% and 90% points. Its count includes its share of the bonds, so a formally empty shell has one too.", "Energies are from the valence-band top, and states are counted down to −17 eV. A shell may have gaps between its marks, so its centre is a mean and needn't be a level. Weight in a distant band can pull a mark far out, and the centre too.", "The U lowers the filled states of the shell that it acts on and raises the empty ones, so these figures depend on its size.", "The shares of the highest filled and the lowest empty state are means over any states that are degenerate with them. Those within 0.3 eV can differ, since a flatter band nearby can outweigh that state.", "The rest of the states lies in shells that aren't named, such as most elements' outer s, or in no orbital, as between the atoms. Most metals' empty p shells aren't projected on, so their neighbours' counts and shares take in part of that weight.", "These states are calculated without spin–orbit coupling, which would split Br 4p, I 5p and Se 4p.", "The remaining notes are on the crystal's structure and ground state.", "In our tests on five chlorides and bromides, the gap in r²SCAN with a U was up to 1.5 eV too narrow.", "With spin–orbit coupling a gap in r²SCAN+U+rVV10 is usually too narrow, so it needn't be nearer the real one than the gap without.", "r²SCAN+U+rVV10 can choose the wrong magnetic order, or give one to a crystal that really has none.", "With a U, an order of the d orbitals can distort a crystal far more than it really does."], "caution": "The crystal's structure or ground state is in some doubt; see the notes after the results.", "structure": {"cell": {"a": 6.319, "b": 7.522, "c": 7.617, "alpha": 60.67, "beta": 89.56, "gamma": 89.44}, "sites": [["V", "1a", 0, 0, 0], ["V", "1a", 0.0011, 0.4642, 0.995], ["V", "1a", 0.9978, 0.9872, 0.4786], ["Se", "1a", 0.7713, 0.1423, 0.1621], ["I", "1a", 0.7474, 0.1512, 0.6548], ["I", "1a", 0.7507, 0.6497, 0.1526], ["I", "1a", 0.7535, 0.6447, 0.6575], ["Br", "1a", 0.2228, 0.8131, 0.8268], ["Br", "1a", 0.2271, 0.3082, 0.3132], ["Br", "1a", 0.2334, 0.8283, 0.3204], ["Br", "1a", 0.2405, 0.3084, 0.835]], "relaxed_in": "r²SCAN+U+rVV10 (U = 1 eV on V)", "starting_structure": "a calculated one, made by putting other elements into a structure from the Materials Project or the Crystallography Open Database and relaxing it with the learned potential PET-OMat"}, "values": {"filled_shells": {"V 3d": {"electrons_per_atom": 3.6, "centre_eV": -1.89, "lower_mark_eV": -4.1, "upper_mark_eV": -0.5}, "Se 4p": {"electrons_per_atom": 4.6, "centre_eV": -1.99, "lower_mark_eV": -4.1, "upper_mark_eV": -0.7}, "I 5p": {"electrons_per_atom": 5.2, "centre_eV": -2.23, "lower_mark_eV": -4.1, "upper_mark_eV": -0.6}, "Br 4p": {"electrons_per_atom": 5.4, "centre_eV": -3.05, "lower_mark_eV": -4.4, "upper_mark_eV": -1.3}}, "shares_within_0.3_eV_of_the_valence_band_top_percent": {"I 5p": 49, "V 3d": 29, "Br 4p": 12, "Se 4p": 9, "the rest": 1}, "shares_within_0.3_eV_of_the_conduction_band_bottom_percent": {"V 3d": 80, "I 5p": 10, "Br 4p": 7, "Se 4p": 2, "the rest": 1}, "shares_of_the_highest_filled_state_percent": {"I 5p": 65, "V 3d": 22, "Br 4p": 10, "Se 4p": 2, "the rest": 1}, "shares_of_the_lowest_empty_state_percent": {"V 3d": 86, "Br 4p": 7, "I 5p": 6, "the rest": 1}, "other_spins_edge_below_the_valence_band_top_eV": 0.15, "other_spins_edge_above_the_conduction_band_bottom_eV": 1.36, "top_and_bottom_have_opposite_spins": false}, "ground_state": {"method": "r²SCAN+U+rVV10", "program": "our DFT code", "energy_above_hull_meV_per_atom": 70, "magnetic_order": "ferromagnetic"}, "notes_on_the_results": {"notes": ["The remaining notes are on the crystal's structure and ground state.", "The crystal's relaxation began in space group P3m1 with 11 atoms in the primitive cell, and didn't keep that symmetry.", "The electrons with a U may settle in several states, and this is the lowest that a search found in this cell."]}, "run_times": {"this_property": ["Our DFT code, r²SCAN+U+rVV10 single point with density of states (22 atoms, 60 k-points, 360-point k-mesh for the density of states, spin-polarised): 13 min on 16 vCPUs (Intel Xeon)."]}}